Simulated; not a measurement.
{"stack_from_the_bottom_up": "Cu(111) | CaSi2(11-20)", "subject": "The electrical resistance and the adhesion of a clean, sharp join of two conductors, as at the floor of a via in a chip's wiring.", "series": ["Sharp joins with Cu(111) (what changes is the other conductor, and with it the match of the lattices)", "Sharp joins with CaSi2(11-20) (what changes is the other conductor, and with it the match of the lattices)"], "method": {"structure": "Plane-wave PAW r²SCAN in our DFT code, at 0 K, with a smooth cutoff centred on 450 eV and no spin–orbit coupling. The slab has 89 atoms and 67 Å², with vacuum beyond it and a dipole correction. Its crystals share one plane lattice, at which each bulk was relaxed along the normal. Each lead's outer planes keep that bulk's spacing, and the upper ones move as one block. The rest was relaxed with 12 k-points in the plane and 0.2 eV of Gaussian smearing, without spin.", "search": "The learned potentials PET-MAD-XS and PET-MAD proposed forms, in 495 relaxations and short anneals. Those varied each crystal's translation and twin, and the number of each lead's atoms at its face (by whole formula units), which come from or go to its bulk. 2 of 2 independent searches ended within 0.01 J/m² of PET-MAD's lowest. r²SCAN relaxed 7 forms, and the lowest that kept both leads' crystals whole is given. The faces, their terminations and orientation, and the repeat were chosen, and not searched. The interfaces were kept sharp, so mixing and reaction weren't tried.", "resistance": "Landauer transmission at zero bias between two semi-infinite perfect crystals, from plane-wave PAW DFT in our DFT code, in r²SCAN, PBEsol and LAK (the meta-GGA of Lebeda, Aschebrock and Kümmel), all on one structure. The junction's potential comes from a slab of 185 atoms, with about 15 Å or more of each crystal, k-points that span 57 Å or more, Fermi–Dirac occupations at 300 K and no search for lower electronic states. Each crystal's potential comes from a bulk run of its own. The plane waves fade out smoothly around 450 eV in r²SCAN, 360 eV in PBEsol and 570 eV in LAK. The conductance per area, G, is averaged over the electrons' energies at 300 K, with the atoms at rest, and is summed over 72 inequivalent k-points in r²SCAN, on a fixed mesh of 14×10. With G₁ and G₂ the perfect crystals' ballistic conductances, the specific resistance is 1/G − (1/G₁ + 1/G₂)/2, a formula that takes the arriving electrons' directions to be randomised. 1 fΩ m² is 10⁻¹⁵ Ω m².", "adhesion": "The work of adhesion parts two materials. A bare lead is left with a perfect, pure face, for which any atoms come from or go to its bulk. Each half keeps the stack's plane lattice, and was shaken and relaxed by r²SCAN, with no search for reconstructions. The energies are single points with 28 k-points and 0.15 eV of smearing, extrapolated to none, each with a search for lower electronic states, which tries other magnetic orders in r²SCAN only. PBEsol and RPBE use r²SCAN's structures, scaled evenly to their own mean volume of the two leads."}, "checks_and_errors": {"resistance": "This method missed its lab check. On sharp joins of 27 pairs of elemental metals, the main method differed from the resistances measured in cold, mostly sputtered multilayers by a factor of 1.8 on average, with 16 too high, and several off by over threefold. A magnet counted by a quarter of the sum of its two spins' resistances. Without the 4 pairs that mix most in those samples the mean factor was 1.6. Where two pairs' measurements differ by over 75%, it ordered them rightly 83% of the time. Through a layer of h-BN it was many orders of magnitude under the one measurement, whose transferred sheet may not have been in clean contact. We found no usable measurement for a conducting liner, a residue or a compound's join. As a second code, SIESTA with TBtrans repeated 88 of our smaller junctions in PBEsol, on the same structures and by the same formula. Of those, 53 had a liner or residue, and 81 were drawn at random. It gave no result on 2 more. It hadn't finished 2 more. Our DFT code's whole resistance differed from SIESTA's by a median 1.9%, and by at most 17%.", "adhesion": "Works of adhesion missed our lab check, on 12 similar pairs, nearly all with Cu. Clean cells at 0 K differed from the measurements, most of which were made hot, by 99% of their size on average (10 too high).", "our_tests_of_these_stacks": "In 12 stacks, longer leads with refined k-points moved the resistance by under 4%, but by 9% through graphene. In eight, denser k-points moved the work by under 1%. Relaxing 4 Å more of each lead moved the work by up to 3%, and the resistance by up to 4% in six joins and by 5, 9 and 21% through three crystalline films. In 12 joins drawn at random, a search of twice the effort from another seed found a form over 0.01 J/m² lower once, by 0.02 J/m². Another orientation can change both values far more. ", "limits": "A real join is often rough, mixed or contaminated. A small repeat has no widely spaced misfit dislocations, and fixes the crystals' orientation and strain."}, "layers_in_r²SCAN": {"lower Cu": {"crystal": "fcc", "surface_cells": 12, "principal_strains_in_the_plane_percent": [1.4, -0.4], "strain_along_the_normal_percent": -0.3}, "upper CaSi2": {"crystal": "space group R-3m", "surface_cells": 1, "principal_strains_in_the_plane_percent": [0.4, -1.4], "strain_along_the_normal_percent": 0.1, "least_angle_between_its_closest_rows_and_those_of_the_crystal_below_deg": 1}, "atoms_added_to_the_lower_and_the_upper_lead's_perfect_face": [-1, 0]}, "resistance": {"by_method": {"r²SCAN": {"specific_resistance_fOhm_m2": 5.88, "conductance_per_fOhm_m2": 0.1115, "perfect_crystal's_ballistic_conductance_per_fOhm_m2": {"lower Cu": 1.12, "upper CaSi2": 0.189}, "percent_of_channels_reflected": {"lower Cu": 90.0, "upper CaSi2": 41.1}, "percent_that_must_reflect_for_want_of_a_channel_at_the_same_wavevector_of_this_cell": {"lower Cu": 83.0, "upper CaSi2": 0.0}, "change_in_the_resistance_on_every_other_k_point_percent": -3.8}, "PBEsol": {"specific_resistance_fOhm_m2": 4.5, "conductance_per_fOhm_m2": 0.1375, "perfect_crystal's_ballistic_conductance_per_fOhm_m2": {"lower Cu": 1.12, "upper CaSi2": 0.216}, "percent_of_channels_reflected": {"lower Cu": 87.7, "upper CaSi2": 36.2}, "percent_that_must_reflect_for_want_of_a_channel_at_the_same_wavevector_of_this_cell": {"lower Cu": 81.0, "upper CaSi2": 0.0}, "change_in_the_resistance_on_every_other_k_point_percent": 2.6}, "LAK": {"specific_resistance_fOhm_m2": 7.82, "conductance_per_fOhm_m2": 0.0888, "perfect_crystal's_ballistic_conductance_per_fOhm_m2": {"lower Cu": 1.12, "upper CaSi2": 0.167}, "percent_of_channels_reflected": {"lower Cu": 92.0, "upper CaSi2": 46.9}, "percent_that_must_reflect_for_want_of_a_channel_at_the_same_wavevector_of_this_cell": {"lower Cu": 85.0, "upper CaSi2": 0.0}, "change_in_the_resistance_on_every_other_k_point_percent": -0.7}}, "range_across_methods_as_percent_of_their_mean": 54.7, "what_it_adds_to_a_via_of_10_by_10_nm_in_r²SCAN_ohm": 58.8, "specific_resistance_if_the_join_scattered_every_electron_at_random_from_r²SCAN's_leads_fOhm_m2": 3.09}, "adhesion": {"lower Cu | upper CaSi2": {"work_of_adhesion_J_m2": {"r²SCAN": 1.88, "PBEsol": 2.0, "RPBE": 1.35}, "work_functions_of_the_parted_faces_in_r²SCAN_eV": {"lower half": 4.83, "upper half": 3.66}}}, "other_low_forms": [{"r²SCAN_energy_over_the_given_form_J_m2": 0.006, "r²SCAN_specific_resistance_fOhm_m2": 5.82, "doubts": ["Some of these results are doubtful; see the notes after them."], "notes_on_the_results": {"doubts": ["In r²SCAN: a crystal has few channels. "]}}], "bonds_and_charges_in_r²SCAN": {"lower Cu | upper CaSi2": {"spacing_of_the_two_first_layers_A": 1.94, "their_ranges_of_heights_A": [0.38, 0.52], "pairs_of_the_two_materials": {"Cu-Si": {"shortest_A": 2.27, "within_2.92_A": {"per_nm2": 17.9, "mean_A": 2.42}}, "Cu-Ca": {"shortest_A": 2.7, "within_3.32_A": {"per_nm2": 14.9, "mean_A": 3.05}}}, "atoms_at_the_interface": {"lower Cu": {"Cu": {"atoms": 11, "mean_bader_charge_e": -0.11, "mean_hirshfeld_moment_muB": 0.0}}, "upper CaSi2": {"Ca": {"atoms": 2, "mean_bader_charge_e": 1.35, "mean_hirshfeld_moment_muB": 0.0}, "Si": {"atoms": 4, "mean_bader_charge_e": -0.41, "mean_hirshfeld_moment_muB": 0.0}}}}, "the leads' deeper relaxed planes": {"lower Cu": {"Cu": {"atoms": 24, "mean_bader_charge_e": 0.0, "mean_hirshfeld_moment_muB": 0.0}}, "upper CaSi2": {"Ca": {"atoms": 4, "mean_bader_charge_e": 1.37, "mean_hirshfeld_moment_muB": 0.01}, "Si": {"atoms": 8, "mean_bader_charge_e": -0.67, "mean_hirshfeld_moment_muB": 0.01}}}, "net_bader_charge_e_per_nm2": {"lower Cu": -1.8, "upper CaSi2": 1.8}}, "notes": ["In r²SCAN and LAK: a crystal has few channels. ", "r²SCAN found moments of up to 0.4 μB in the stack and 0.4 μB in the upper half, counting the slab's far faces.", "RPBE found moments of up to 0.3 μB in the stack and 0.2 μB in the upper half, counting the slab's far faces."], "structure": {"about": "The relaxed slab. Its first 24 atoms and its next 12 are perfect crystal, which the lower and the upper lead continue.", "cell_A": [[6.6953, 0.0, 0.0], [2.0725, 10.0193, 0.0], [0.0, 0.0, 32.0]], "atoms_A": [["Cu", 3.82, 4.416, 8.557], ["Cu", 6.224, 5.251, 8.557], ["Cu", 1.933, 6.086, 8.557], ["Cu", 4.338, 6.921, 8.557], ["Cu", 6.742, 7.756, 8.557], ["Cu", 2.451, 8.591, 8.557], ["Cu", 4.856, 9.425, 8.557], ["Cu", 5.188, 0.241, 8.557], ["Cu", 0.897, 1.076, 8.557], ["Cu", 3.302, 1.911, 8.557], ["Cu", 5.706, 2.746, 8.557], ["Cu", 1.415, 3.581, 8.557], ["Cu", 4.775, 5.52, 6.5], ["Cu", 7.179, 6.355, 6.5], ["Cu", 2.888, 7.19, 6.5], ["Cu", 5.293, 8.025, 6.5], ["Cu", 7.697, 8.86, 6.5], ["Cu", 3.406, 9.694, 6.5], ["Cu", 3.738, 0.51, 6.5], ["Cu", 6.143, 1.345, 6.5], ["Cu", 1.852, 2.18, 6.5], ["Cu", 4.256, 3.015, 6.5], ["Cu", 6.661, 3.85, 6.5], ["Cu", 2.37, 4.685, 6.5], ["Ca", 2.169, 2.714, 22.53], ["Ca", 4.312, 7.935, 22.53], ["Si", 6.666, 0.714, 22.53], ["Si", 6.511, 9.935, 22.53], ["Si", 4.36, 4.849, 22.53], ["Si", 2.121, 5.8, 22.53], ["Ca", 5.517, 2.714, 24.466], ["Ca", 7.659, 7.935, 24.466], ["Si", 3.318, 0.714, 24.466], ["Si", 3.163, 9.935, 24.466], ["Si", 1.013, 4.849, 24.466], ["Si", 5.469, 5.8, 24.466], ["Cu", 3.346, 1.99, 14.75], ["Cu", 0.841, 1.203, 14.593], ["Cu", 1.548, 3.626, 14.824], ["Cu", 3.929, 4.511, 14.839], ["Cu", 6.32, 5.252, 14.637], ["Cu", 1.98, 6.147, 14.769], ["Cu", 4.392, 6.95, 14.849], ["Cu", 6.758, 7.752, 14.473], ["Cu", 2.486, 8.644, 14.693], ["Cu", 4.869, 9.374, 14.671], ["Cu", 5.152, 0.194, 14.754], ["Cu", 1.918, 2.225, 12.676], ["Cu", 4.326, 3.058, 12.757], ["Cu", 6.727, 3.814, 12.708], ["Cu", 2.447, 4.694, 12.715], ["Cu", 4.83, 5.54, 12.687], ["Cu", 7.243, 6.327, 12.589], ["Cu", 2.931, 7.206, 12.711], ["Cu", 5.283, 8.033, 12.603], ["Cu", 7.756, 8.907, 12.609], ["Cu", 3.454, 9.741, 12.613], ["Cu", 3.772, 0.545, 12.656], ["Cu", 6.138, 1.375, 12.66], ["Cu", 2.876, 3.312, 10.618], ["Cu", 5.271, 4.136, 10.634], ["Cu", 7.684, 4.952, 10.603], ["Cu", 3.378, 5.813, 10.634], ["Cu", 5.777, 6.642, 10.59], ["Cu", 8.191, 7.482, 10.598], ["Cu", 3.875, 8.317, 10.585], ["Cu", 6.29, 9.153, 10.596], ["Cu", 8.701, 9.999, 10.587], ["Cu", 2.345, 0.817, 10.592], ["Cu", 4.738, 1.655, 10.616], ["Cu", 7.157, 2.469, 10.614], ["Ca", 5.688, 2.684, 16.509], ["Ca", 7.648, 7.957, 17.016], ["Si", 3.497, 0.54, 16.563], ["Si", 1.123, 0.013, 16.5], ["Si", 7.7, 4.977, 16.667], ["Si", 5.355, 5.775, 16.696], ["Ca", 2.242, 2.67, 18.362], ["Ca", 4.3, 7.975, 18.528], ["Si", 6.748, 0.629, 18.542], ["Si", 4.46, 0.042, 18.631], ["Si", 4.354, 4.814, 18.626], ["Si", 2.135, 5.76, 18.667], ["Ca", 5.546, 2.682, 20.527], ["Ca", 7.667, 7.947, 20.623], ["Si", 3.334, 0.706, 20.574], ["Si", 3.161, 9.986, 20.547], ["Si", 1.01, 4.831, 20.579], ["Si", 5.459, 5.781, 20.561]]}, "run_times": ["r²SCAN relaxation of a bulk crystal, in our DFT code (1 atoms): 5 s on 8 vCPUs (AMD EPYC).", "r²SCAN relaxation of a bulk crystal, in our DFT code (6 atoms): 18 s on 16 vCPUs (AMD EPYC).", "r²SCAN relaxation of the bulk crystals on their common plane lattice, in our DFT code (6 atoms): 122 s on 16 vCPUs (AMD EPYC).", "search for the stack's forms with the learned potentials PET-MAD-XS and PET-MAD, 2 runs (89 atoms): 376 to 486 s each on 16 vCPUs (AMD EPYC).", "r²SCAN relaxation of the stack, in our DFT code, 7 runs (81 to 90 atoms): 108 to 246 s each on 16 vCPUs (AMD EPYC, Intel Xeon).", "r²SCAN single point of a strained bulk crystal, in our DFT code, 2 runs (1 to 6 atoms): 66 to 136 s each on 16 vCPUs (AMD EPYC, Intel Xeon).", "r²SCAN single point, in our DFT code, 4 runs (30 to 89 atoms): 527 to 5,508 s each on 16 vCPUs (AMD EPYC, Intel Xeon).", "r²SCAN relaxation of one of the parted halves, in our DFT code, 2 runs (30 to 60 atoms): 43 to 78 s each on 16 vCPUs (AMD EPYC).", "PBEsol relaxation of a bulk crystal, in our DFT code (1 atoms): 5 s on 8 vCPUs (AMD EPYC).", "PBEsol relaxation of a bulk crystal, in our DFT code (6 atoms): 18 s on 16 vCPUs (AMD EPYC).", "PBEsol single point, in our DFT code, 2 runs (30 to 60 atoms): 72 to 789 s each on 16 vCPUs (AMD EPYC, Intel Xeon).", "RPBE relaxation of a bulk crystal, in our DFT code (1 atoms): 5 s on 8 vCPUs (AMD EPYC).", "RPBE relaxation of a bulk crystal, in our DFT code (6 atoms): 19 s on 16 vCPUs (AMD EPYC).", "RPBE single point, in our DFT code, 2 runs (30 to 60 atoms): 221 to 261 s each on 16 vCPUs (AMD EPYC, Intel Xeon).", "PBEsol single point, in our DFT code (89 atoms): 278 s on 32 vCPUs (Intel Xeon).", "RPBE single point, in our DFT code (89 atoms): 279 s on 32 vCPUs (AMD EPYC).", "PBEsol single point of a strained bulk crystal, in our DFT code (1 atoms): 69 s on 16 vCPUs (AMD EPYC 9755).", "RPBE single point of a strained bulk crystal, in our DFT code (1 atoms): 21 s on 16 vCPUs (AMD EPYC 9R45).", "r²SCAN transmission in our DFT code, 2 runs (185 atoms): 1,357 to 1,578 s each on 32 vCPUs (AMD EPYC).", "PBEsol transmission in our DFT code (185 atoms): 1,916 s on 32 vCPUs (Intel Xeon).", "LAK transmission in our DFT code, in which at least one calculation stopped for want of memory (185 atoms): 1,835 s on 32 vCPUs (Intel Xeon).", "LAK transmission in our DFT code (185 atoms): 6,250 s on 32 vCPUs (Intel Xeon)."]}